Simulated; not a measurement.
{"formula": "La2NiMnO6", "space_group": "R-3", "property": "lattice thermal conductivity", "of": {"temperature_K": 300}, "method": {"name": "the phonons' Boltzmann equation with three-phonon, four-phonon and isotope scattering but none by spins, and wave-like tunnelling between branches, on forces from r²SCAN+U", "program": "The DFT code, phono3py 4.13 and FourPhonon 1.3, with our own scripts for the force constants", "known_error": "In our test of r²SCAN near 300 K on 44 crystals that are bonded in three dimensions, it lay typically 13% above single crystals' measured values and 50% above polycrystals', and one in ten was off by a factor of 2. None of those was a metal or a magnet, or held hydrogen."}, "notes": ["The crystal is taken as perfectly ordered, and any mixing of its elements on one kind of site, as in a solid solution, would usually lower the conductivity, and greatly if their masses differ widely.", "The conductivity is a mean over directions, for the perfect lattice as it is at 0 K, whether or not that survives to this temperature.", "The force constants were fitted to the forces in 142 randomly displaced supercells, with Born charges found by perturbation theory with PBEsol+U, on the crystal as relaxed in that, with a U of 3.9 eV on Mn and 6.2 eV on Ni.", "The forces are those of the ferromagnetic state that was calculated, at 0 K. Heat that the spins carry is left out, and so is their scattering of phonons. That scattering would lower the lattice's part, above all where the spins are disordered. In our test at 300 K, MnF₂, MnO and MnTe, and NiO and Fe₂O₃ with a U, came out at 0.7 to 1.4 times their measured conductivities, but Cr₂O₃ at 3.4 times.", "The strongest bonds set the cubic forces' share, which says little of a loosely held atom.", "The carriers' medians are weighted by the heat that each mode carries, and that of the free path needn't be the product of the other two. These medians follow whichever modes still carry the heat, so more scattering can raise them.", "Branches are counted from the lowest at each wavevector.", "The phonons' mesh has 1,215 wavevectors, and a listed mode's share of the heat is that of all its equivalent wavevectors together. The modes nearest Γ also stand for the longer waves that the mesh misses, so their shares, and those of the lowest frequencies, depend on the mesh. The four-phonon rates are sampled at random, so the lifetime and share of a mode that is scattered mostly that way can be far off.", "Tunnelling between branches is in the conductivity, and is left out of the shares of the heat and of the medians.", "The grains' walls are taken to scatter every phonon. The values by axis within one grain have the bulk crystal's tunnelling.", "The heat capacity and the diffusivity too are the vibrations' alone.", "Wavevectors q are in the reciprocal axes of the conventional cell.", "The remaining notes are on the crystal's structure and ground state.", "In our tests on oxides, the gap in r²SCAN with a U missed measured ones by 0.5 eV on average, and was about as often too wide as too narrow.", "r²SCAN+U can choose the wrong magnetic order, or give one to a crystal that really has none."], "values": {"conductivity_W_per_m_K": 2.6, "conductivity_by_axis_W_per_m_K": {"a": 2.4, "b": 2.4, "c": 2.9}, "isotopically_pure_conductivity_W_per_m_K": 2.6, "conductivity_in_100_nm_grains_W_per_m_K": 2.3, "conductivity_by_axis_within_one_100_nm_grain_W_per_m_K": {"a": 2.2, "b": 2.2, "c": 2.6}, "frequency_below_which_heat_is_carried_in_100_nm_grains_cm-1": {"50%": 99, "90%": 362}, "percent_of_heat_by_the_lowest_three_branches_in_100_nm_grains": 48, "lattice_thermal_diffusivity_mm2_per_s": 0.9, "isochoric_heat_capacity_MJ_per_m3_K": 2.84, "heat_carriers": {"median_free_path_nm": 3.9, "median_speed_km_per_s": 2.5, "median_lifetime_ps": 1.9, "percent_of_heat_capacity_that_carries_half_the_heat": 3.4}, "frequency_below_which_heat_is_carried_cm-1": {"50%": 89, "90%": 322}, "percent_of_heat_by_frequency_cm-1": {"0 to 50": 22, "50 to 100": 33, "100 to 150": 10, "150 to 200": 9, "200 to 250": 10, "250 to 300": 5, "300 to 350": 2, "350 to 400": 3, "400 to 450": 2, "450 to 500": 3, "over 500": 2}, "percent_of_heat_by_branch": {"1": 16, "2": 28, "3": 9, "4": 5, "5": 4, "6": 3, "7 to 30": 36}, "modes_that_carry_the_most_heat": [{"branch": 2, "at": "q = (1/9, 0, 0)", "equivalent_wavevectors": 6, "frequency_cm-1": 28, "speed_km_per_s": 3.5, "lifetime_ps": 19, "percent_of_heat": 4.1}, {"branch": 3, "at": "q = (0, 0, 1/5)", "equivalent_wavevectors": 2, "frequency_cm-1": 33, "speed_km_per_s": 6.4, "lifetime_ps": 14, "percent_of_heat": 1.9}, {"branch": 2, "at": "q = (1/9, 0, 1/5)", "equivalent_wavevectors": 6, "frequency_cm-1": 31, "speed_km_per_s": 3.4, "lifetime_ps": 11, "percent_of_heat": 1.6}, {"branch": 1, "at": "q = (1/9, 0, 0)", "equivalent_wavevectors": 6, "frequency_cm-1": 25, "speed_km_per_s": 3.4, "lifetime_ps": 7.2, "percent_of_heat": 1.4}, {"branch": 2, "at": "q = (0, 1/9, 1/5)", "equivalent_wavevectors": 6, "frequency_cm-1": 32, "speed_km_per_s": 3.2, "lifetime_ps": 9.6, "percent_of_heat": 1.4}, {"branch": 3, "at": "q = (1/9, 0, 1/5)", "equivalent_wavevectors": 6, "frequency_cm-1": 58, "speed_km_per_s": 5.7, "lifetime_ps": 2.9, "percent_of_heat": 1.2}, {"branch": 3, "at": "q = (1/9, 0, 0)", "equivalent_wavevectors": 6, "frequency_cm-1": 47, "speed_km_per_s": 5.3, "lifetime_ps": 2.5, "percent_of_heat": 1.2}, {"branch": 1, "at": "q = (0, 1/9, 1/5)", "equivalent_wavevectors": 6, "frequency_cm-1": 31, "speed_km_per_s": 3.4, "lifetime_ps": 7.3, "percent_of_heat": 1.1}], "heat_capacity_weighted_anharmonic_linewidth_percent_of_frequency": 3.1, "cubic_forces_at_classical_thermal_displacements_percent_of_harmonic": 14, "four_phonon_percent_of_heat_carrying_phonons_scattering": 18, "tunnelling_percent_of_conductivity": 15}, "structure": {"cell": {"a": 5.521, "c": 13.227}, "sites": [["La", "6c", 0, 0, 0.2501], ["Ni", "3a", 0, 0, 0], ["Mn", "3b", 0, 0, 0.5], ["O", "18f", 0.0127, 0.4463, 0.2483]], "relaxed_in": "r²SCAN+U (U = 2.4 eV on Ni and 1.7 eV on Mn)", "starting_structure": "a calculated one from the Open Quantum Materials Database"}, "ground_state": {"method": "r²SCAN+U", "program": "dft", "energy_above_hull_meV_per_atom": 0, "magnetic_order": "ferromagnetic"}, "notes_on_the_results": {"notes": ["The conductivity would be 22% higher without four-phonon scattering, and 2% lower in the relaxation-time approximation.", "Our own correction for the longest sound waves, which phono3py's mesh samples poorly, gives 6% of the conductivity.", "Tunnelling isn't calculated again for the mean values without four-phonon scattering, with one isotope of each element and in grains, but is held at 0.39 W/(m K).", "By the fitted force constants, the lowest optical mode at Γ is 53 cm⁻¹, with 83% of its kinetic energy on O and 17% on La; and the lowest mode of the waves that double the cell, at q = (0, 1/2, 1), is 66 cm⁻¹, with 73% of its kinetic energy on La and 27% on O.", "A separate calculation of its harmonic spectrum, by frozen waves, found no imaginary mode at its own wavevectors."]}, "run_times": {"this_property": ["Drawing of randomly displaced supercells: 2 s on 4 vCPUs (AMD EPYC).", "r²SCAN+U single point, 146 runs (spin-polarised): from 13 s (30 atoms, 18 k-points) to 45 s (50 atoms, 25 k-points) on 16 vCPUs (AMD EPYC), summing to 56 min.", "PBEsol+U single point, 2 runs (10 atoms, spin-polarised): 10 s (80 k-points) and 14 s (7×7×7 k-mesh) on 4 vCPUs (AMD EPYC).", "PBEsol+U relaxation (10 atoms, 80 k-points, spin-polarised, 5 steps): 14 s on 4 vCPUs (AMD EPYC).", "PBEsol+U single point with band energies (10 atoms, 7×7×7 k-mesh, bands at 92 k-points, spin-polarised): 11 s on 16 vCPUs (AMD EPYC).", "PBEsol+U single point with band energies (10 atoms, 7×7×7 k-mesh, bands at 14 k-points, spin-polarised): 15 s on 4 vCPUs (AMD EPYC).", "PBEsol+U DFPT permittivity and Born charges with their ground state (10 atoms, 5×5×5 k-mesh, 6×6×6 k-mesh for the field's response in a reduced basis, 10×10×10 k-mesh for the sum of the electric susceptibility, spin-polarised): 1.9 min on 16 vCPUs (AMD EPYC).", "phono3py and FourPhonon, phonon Boltzmann transport with three-phonon scattering and randomly sampled four-phonon processes, after a fit of force constants to given forces (10 atoms, 1,215 three-phonon q-points): 5.9 min on 16 vCPUs (Intel Xeon).", "Together these used 17 vCPU-hours."]}}